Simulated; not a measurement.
{"formula": "LaYPtCu", "space_group": "Amm2", "property": "electric field gradients and quadrupole couplings", "method": {"name": "r²SCAN", "program": "dft", "known_error": "These runs use's own PAW data, which differ from the ground state's."}, "notes": ["The gradients are for atoms at rest. Vzz is the tensor's principal value of largest size. A coupling is the size of eQVzz/h, for the isotope's tabulated quadrupole moment Q (Stone, IAEA, INDC(NDS)-0833, 2021).", "Spin–orbit coupling is left out, which can move the gradients at and beside Pt. In our tests it moved some heavy elements' by next to nothing, and Bi's in Bi₂Se₃ by over half.", "We haven't compared a gradient at Pt with measurement, so the known error doesn't cover it."], "caution": "Some of these results are doubtful; see the notes after them.", "structure": {"cell": {"a": 4.511, "b": 3.902, "c": 10.696}, "sites": [["La", "2a", 0, 0, 0], ["Y", "2b", 0.5, 0, 0.2752], ["Pt", "2a", 0, 0, 0.7191], ["Cu", "2b", 0.5, 0, 0.5672]], "relaxed_in": "r²SCAN", "starting_structure": "a calculated one from the Alexandria database"}, "values": {"sites": {"La": {"Vzz_1e21_V_per_m2": 3.43, "asymmetry": 0.29, "isotope": "139La", "quadrupole_coupling_size_MHz": 17.1, "highest_NQR_line_MHz": 3.63}, "Y": {"Vzz_1e21_V_per_m2": 5.44, "asymmetry": 0.21}, "Pt": {"Vzz_1e21_V_per_m2": -27.9, "asymmetry": 0.21, "Vzz_axis": "along a"}, "Cu": {"Vzz_1e21_V_per_m2": 4.91, "asymmetry": 0.13, "isotope": "63Cu", "quadrupole_coupling_size_MHz": 26.1, "highest_NQR_line_MHz": 13.1}}}, "ground_state": {"method": "r²SCAN", "program": "dft", "energy_above_hull_meV_per_atom": 39, "magnetic_order": "none"}, "notes_on_the_results": {"notes": ["By Löwdin's projections in the DFT code, Pt's d orbitals hold 9.03 electrons, and dxy + dx²−y² − (dxz + dyz)/2 − dz² is 0.00, with z along the axis of Vzz. These counts move charge from anions to cations, so they compare only between sites with like neighbours, and to about 0.03 electron. A positive imbalance makes Vzz more positive, but uneven p orbitals, which aren't counted, often outweigh it.", "The gradient at Pt is what is left of large parts that cancel.", "At La, Y and Cu, a coarser mesh of k-points may change the gradient by up to a quarter, or by 0.04 × 10²¹ V/m² where it is small."]}, "run_times": {"this_property": ["r²SCAN single point with electric field gradients (4 atoms, 10,584 k-points): 68 s on 16 vCPUs (Intel Xeon).", "r²SCAN single point with electric field gradients on a coarser k-mesh as a check (4 atoms, 4,224 k-points): 1.7 min on 4 vCPUs (Intel Xeon).", "r²SCAN single point (4 atoms, 2,352 k-points): 76 s on 4 vCPUs (AMD EPYC).", "Together these used 30 vCPU-minutes."]}}